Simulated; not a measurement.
{"material": "amorphous SiO₂/largely crystalline HfO₂ with an oxide layer of 75% Al and 25% Li", "family": "dipole layers between amorphous silica and largely crystalline hafnia", "design": {"dopant": "Al", "codopant": "Li", "share": 25}, "added_cations_1e14_per_cm2": {"Al": 5.44, "Li": 1.81}, "method": "Learned potentials made this structure. NEP89 quenched the two films, and PET-MAD relaxed them, and then, with every mass set to 25 u, melted the middle of the stack at 5000 K, held it at 3200 K for 4.5 ps, cooled it to 1400 K in 9 ps and then to 100 K, and relaxed it. r²SCAN at 500 eV (PAW, Γ point, dipole correction) then relaxed it for up to 12 steps, towards 0.12 eV/Å. Atoms tagged 0 stayed where the potentials put them, and those tagged 2 moved as one body. The undoped stacks' and crystalline oxides' values were calculated beforehand in the DFT code, with the same PAW files. A threshold shift is the vacuum step of a blank, which is the same stack with a layer of HfO₂, less this stack's.", "check_against_measurements": "This method missed its check: for six elements, differences between mean shifts were 0.32 V off, where 0.25 was allowed and predicting no change gives 0.44. That supports a large change's direction, and not its size. The other quantities are unchecked. Measured with Al alone, in other stacks: +40 mV for each 10¹⁴/cm² (Suarez-Segovia et al., IEEE Electron Device Letters), and +0.12 V for 0.56 nm of its oxide (Zheng et al., IEEE Transactions on Electron Devices, 2022). No measured shift was compared for Li.", "limits": "There is no silicon channel, gate metal or fixed charge, and the layer was put at the interface by hand. The potentials have no explicit long-range electrostatics. PET-MAD's energies favour large dipoles more than r²SCAN's do, so it probably exaggerates differences between layers. The slab's free faces can set its gap. The melt's height is fixed by an assumed volume for each oxide, which the added thickness mostly repeats.", "note": "This is one small glass. Its step scatters from glass to glass by 0.6 to 1.2 V, depending on the layer, so only the mean of many is a prediction. A state's shares are as the DFT code divides it among the atoms, and another division would give other shares.", "zero_of_the_shifts": "The blank only adds HfO₂ to HfO₂, which should shift nothing, yet its vacuum step lies 0.26 ± 0.05 V from that of the stack with no layer, for an unknown cause. So the zero of these shifts is unsure by about that much, and those from the blank were mostly more negative than the measured ones.", "threshold_shift_of_all_cells_V": {"mean": -0.305, "standard_error": 0.081, "cells": 128, "mean_from_the_stack_with_no_layer": -0.041}, "r2SCAN": {"vacuum_step_hafnia_less_silica_eV": -1.07, "slab_gap_eV": 4.544, "highest_filled_state_shares": {"Si": 0.0, "O": 0.95, "Hf": 0.05, "Al": 0.0, "Li": 0.0}, "lowest_empty_state_shares": {"Si": 0.0, "O": 0.41, "Hf": 0.58, "Al": 0.01, "Li": 0.0}, "threshold_shift_V": -0.952, "largest_force_left_eV_per_angstrom": 0.115, "dopants": {"Al": {"effective_coordination_number": 4.04, "oxygen_bond_angstrom": 1.806, "share_of_its_oxygens_on_Si": 0.53, "share_of_its_oxygens_on_Hf": 0.42}, "Li": {"effective_coordination_number": 2.65, "oxygen_bond_angstrom": 1.874, "share_of_its_oxygens_on_Si": 1.0, "share_of_its_oxygens_on_Hf": 0.0}}, "Si_O_Si_bridges": 41, "oxygens_on_one_Si": 14, "O_O_bonds": 0}, "structure_from_the_learned_potentials": {"cell_angstrom": [10.5, 10.5, 28.0], "elements": "Si O Si O Si O Si Si O O O Si O Si O O O Si O O O O Si O Si O O O O Si O O O O O O Si Si Si Si Si O O O O O Si O O O O O O O O O Si O O O Si Si O O O Si O Si O O Si Si O O Hf Hf O O Hf O Hf O O O O Hf Hf O Hf O Hf O O Hf O O O O O Hf O Hf O O O O Hf O O O O Hf O O Hf O O Hf Hf O O Hf O Hf Hf O Hf O O O Hf O O O Hf O O O O O O Hf Hf O Al O Al O Li Al O O O O Li Al O O Al Al O O", "tags": "010100001111110111111101100110010010111010000111100000100001010011010010121221122121122112221112211121211111221211112211122212121221221222121222111111111111111111", "positions_angstrom": [[3.743, 9.258, 7.199], [5.306, 3.829, 10.494], [0.996, 9.025, 6.357], [4.087, 1.652, 11.2], [5.669, 6.847, 7.365], [3.729, 0.395, 7.412], [1.188, 6.043, 6.038], [9.689, 3.949, 5.806], [6.628, 7.201, 13.226], [3.341, 6.239, 11.901], [7.368, 3.042, 12.124], [8.71, 0.509, 8.972], [1.521, 7.419, 10.171], [1.282, 3.75, 10.661], [6.398, 7.084, 8.79], [9.17, 6.836, 13.129], [3.19, 2.972, 13.317], [5.922, 6.941, 14.664], [0.138, 4.254, 9.655], [8.376, 9.467, 8.883], [5.518, 4.758, 12.855], [1.115, 7.535, 12.675], [3.985, 4.706, 6.159], [0.926, 2.25, 11.163], [4.081, 1.64, 12.882], [5.349, 4.508, 5.234], [6.988, 3.467, 7.067], [9.387, 0.684, 10.466], [0.298, 0.147, 12.565], [10.188, 5.199, 8.472], [9.614, 4.097, 7.434], [8.296, 9.235, 12.534], [8.946, 6.193, 8.757], [3.477, 3.138, 6.398], [1.198, 5.015, 11.697], [4.702, 2.614, 8.479], [6.374, 4.229, 11.613], [10.479, 7.506, 13.818], [4.171, 2.834, 10.038], [4.295, 1.884, 7.095], [7.182, 2.199, 13.523], [2.595, 9.152, 6.05], [4.532, 5.652, 7.41], [8.241, 4.316, 5.101], [0.747, 9.041, 7.968], [2.731, 3.594, 9.942], [1.821, 6.563, 11.578], [7.906, 7.565, 10.845], [0.457, 6.613, 15.042], [8.18, 1.117, 6.063], [0.695, 7.567, 5.691], [9.844, 1.242, 8.072], [0.072, 10.287, 5.869], [0.232, 5.026, 5.22], [1.383, 10.137, 10.203], [2.716, 5.594, 5.634], [6.854, 4.629, 5.916], [5.634, 1.477, 6.282], [7.288, 1.22, 8.474], [7.441, 3.146, 14.813], [9.772, 1.103, 6.421], [7.95, 7.678, 12.492], [5.046, 8.304, 6.862], [3.22, 8.6, 8.592], [7.319, 5.186, 10.671], [7.648, 6.425, 9.722], [6.85, 6.189, 6.426], [1.705, 8.798, 9.292], [0.929, 5.877, 7.649], [10.278, 2.436, 5.622], [0.434, 0.697, 11.079], [7.044, 1.832, 6.978], [7.368, 1.129, 18.387], [3.195, 3.224, 20.886], [5.603, 1.701, 17.732], [1.946, 6.715, 22.472], [6.049, 4.97, 22.896], [9.92, 6.98, 17.277], [3.157, 10.185, 18.658], [0.8, 4.966, 22.899], [1.947, 3.218, 22.472], [4.469, 1.497, 19.271], [8.444, 3.217, 20.887], [6.229, 5.596, 15.518], [0.15, 3.827, 14.839], [9.858, 8.466, 21.368], [7.196, 3.218, 22.473], [4.271, 6.766, 17.04], [2.829, 3.422, 18.744], [0.802, 8.466, 22.893], [4.609, 8.47, 21.368], [5.723, 10.219, 21.083], [4.352, 5.021, 19.123], [5.564, 5.006, 17.29], [1.396, 3.448, 17.146], [0.801, 1.468, 22.895], [8.443, 6.721, 20.886], [9.807, 1.551, 19.223], [2.365, 8.5, 15.236], [5.727, 8.34, 17.517], [3.242, 4.971, 22.845], [8.585, 6.832, 18.751], [0.472, 6.714, 21.083], [5.624, 1.685, 13.46], [4.401, 8.442, 19.193], [1.791, 5.082, 19.068], [8.818, 10.237, 18.752], [9.671, 8.459, 19.368], [0.474, 3.218, 21.082], [3.193, 10.217, 20.885], [9.003, 4.478, 16.794], [9.859, 4.966, 21.369], [9.386, 2.07, 16.734], [4.282, 3.246, 17.185], [0.797, 1.414, 17.074], [10.199, 10.069, 17.262], [8.493, 1.471, 22.844], [1.945, 10.216, 22.47], [0.822, 8.425, 16.707], [2.018, 1.454, 18.727], [1.912, 8.519, 18.516], [9.859, 1.468, 21.369], [6.051, 1.468, 22.898], [7.195, 6.719, 22.471], [8.653, 3.141, 18.493], [3.243, 8.468, 22.843], [2.944, 6.679, 18.773], [3.243, 1.47, 22.838], [7.492, 8.813, 18.208], [8.49, 4.969, 22.841], [4.609, 4.969, 21.369], [9.337, 4.95, 19.246], [8.494, 8.469, 22.845], [8.443, 10.22, 20.887], [0.361, 5.196, 16.503], [5.722, 3.218, 21.084], [3.194, 6.718, 20.886], [6.052, 8.471, 22.895], [6.735, 3.506, 18.0], [0.47, 10.217, 21.083], [6.682, 6.449, 18.17], [4.611, 1.468, 21.367], [7.197, 10.218, 22.474], [5.722, 6.72, 21.081], [2.519, 10.361, 14.952], [4.336, 6.804, 14.282], [1.902, 3.291, 14.56], [10.154, 8.969, 14.547], [8.787, 9.225, 10.664], [9.036, 3.253, 15.461], [6.157, 8.237, 15.597], [8.36, 1.107, 13.749], [2.73, 4.996, 14.739], [2.2, 10.338, 16.763], [6.676, 9.082, 8.674], [9.37, 10.239, 13.469], [4.854, 10.292, 17.342], [3.46, 0.31, 13.572], [3.028, 6.766, 15.499], [3.911, 5.293, 13.279], [1.62, 1.55, 15.15], [1.92, 6.529, 16.933]]}, "structure_after_r2SCAN": {"cell_angstrom": [10.5, 10.5, 28.0], "elements": "Si O Si O Si O Si Si O O O Si O Si O O O Si O O O O Si O Si O O O O Si O O O O O O Si Si Si Si Si O O O O O Si O O O O O O O O O Si O O O Si Si O O O Si O Si O O Si Si O O Hf Hf O O Hf O Hf O O O O Hf Hf O Hf O Hf O O Hf O O O O O Hf O Hf O O O O Hf O O O O Hf O O Hf O O Hf Hf O O Hf O Hf Hf O Hf O O O Hf O O O Hf O O O O O O Hf Hf O Al O Al O Li Al O O O O Li Al O O Al Al O O", "tags": "010100001111110111111101100110010010111010000111100000100001010011010010121221122121122112221112211121211111221211112211122212121221221222121222111111111111111111", "positions_angstrom": [[3.743, 9.258, 7.199], [5.431, 4.069, 10.344], [0.996, 9.025, 6.357], [4.269, 1.946, 11.217], [5.669, 6.847, 7.365], [3.729, 0.395, 7.412], [1.188, 6.043, 6.038], [9.689, 3.949, 5.806], [6.621, 7.565, 12.987], [3.314, 6.449, 11.897], [7.376, 3.15, 12.074], [8.72, 0.553, 8.999], [1.492, 7.426, 10.076], [1.37, 3.866, 10.631], [6.398, 7.084, 8.79], [9.155, 7.032, 13.261], [3.291, 3.38, 13.218], [5.994, 7.386, 14.469], [0.172, 4.281, 9.653], [8.432, 9.506, 8.9], [5.578, 4.974, 12.769], [1.001, 7.765, 12.471], [3.985, 4.706, 6.159], [1.098, 2.326, 11.043], [4.184, 2.015, 12.876], [5.349, 4.508, 5.234], [6.988, 3.467, 7.067], [9.45, 0.794, 10.458], [0.375, 0.423, 12.588], [10.188, 5.199, 8.472], [9.614, 4.097, 7.434], [8.532, 9.398, 12.365], [8.946, 6.193, 8.757], [3.477, 3.138, 6.398], [1.22, 5.124, 11.676], [4.702, 2.614, 8.479], [6.434, 4.379, 11.565], [10.535, 7.762, 13.773], [4.265, 3.052, 9.998], [4.295, 1.884, 7.095], [7.255, 2.416, 13.534], [2.595, 9.152, 6.05], [4.532, 5.652, 7.41], [8.241, 4.316, 5.101], [0.747, 9.041, 7.968], [2.829, 3.816, 9.92], [1.791, 6.687, 11.535], [8.052, 7.669, 10.774], [0.832, 6.891, 14.84], [8.18, 1.117, 6.063], [0.695, 7.567, 5.691], [9.844, 1.242, 8.072], [0.072, 10.287, 5.869], [0.232, 5.026, 5.22], [1.38, 10.158, 10.207], [2.716, 5.594, 5.634], [6.854, 4.629, 5.916], [5.634, 1.477, 6.282], [7.288, 1.22, 8.474], [7.671, 3.437, 14.728], [9.772, 1.103, 6.421], [8.061, 7.877, 12.409], [5.046, 8.304, 6.862], [3.22, 8.6, 8.592], [7.468, 5.304, 10.73], [7.693, 6.501, 9.718], [6.85, 6.189, 6.426], [1.71, 8.829, 9.278], [0.929, 5.877, 7.649], [10.278, 2.436, 5.622], [0.501, 0.816, 11.055], [7.044, 1.832, 6.978], [7.677, 1.738, 18.363], [3.627, 3.806, 20.694], [5.972, 2.256, 17.516], [2.378, 7.298, 22.28], [6.481, 5.553, 22.704], [10.158, 7.509, 17.044], [3.567, 10.752, 18.502], [1.231, 5.549, 22.706], [2.378, 3.8, 22.28], [4.856, 2.071, 19.075], [8.876, 3.8, 20.694], [6.432, 6.072, 15.308], [0.336, 4.257, 14.738], [10.29, 9.048, 21.176], [7.628, 3.801, 22.28], [4.522, 7.278, 16.877], [3.201, 3.946, 18.597], [1.234, 9.049, 22.7], [5.04, 9.052, 21.176], [6.155, 10.802, 20.89], [4.746, 5.582, 18.964], [5.859, 5.539, 17.124], [1.662, 3.961, 17.067], [1.233, 2.051, 22.703], [8.875, 7.304, 20.693], [10.204, 2.1, 19.028], [2.473, 8.992, 15.174], [6.045, 8.866, 17.288], [3.674, 5.554, 22.652], [8.891, 7.406, 18.56], [0.904, 7.297, 20.89], [5.652, 2.067, 13.616], [4.805, 9.002, 19.002], [2.198, 5.599, 18.99], [9.1, 10.806, 18.576], [10.031, 9.026, 19.148], [0.906, 3.801, 20.89], [3.625, 10.8, 20.692], [9.195, 5.017, 16.627], [10.291, 5.549, 21.177], [9.642, 2.608, 16.657], [4.606, 3.783, 17.016], [1.07, 1.947, 17.063], [10.486, 10.629, 17.093], [8.925, 2.054, 22.652], [2.377, 10.799, 22.277], [1.104, 8.957, 16.759], [2.392, 1.998, 18.639], [2.287, 9.063, 18.45], [10.291, 2.051, 21.176], [6.483, 2.051, 22.705], [7.627, 7.302, 22.279], [8.951, 3.703, 18.365], [3.675, 9.051, 22.65], [3.303, 7.207, 18.626], [3.675, 2.053, 22.645], [7.826, 9.386, 17.945], [8.922, 5.552, 22.648], [5.04, 5.552, 21.177], [9.742, 5.539, 19.022], [8.926, 9.051, 22.652], [8.875, 10.802, 20.695], [0.592, 5.668, 16.414], [6.154, 3.801, 20.892], [3.626, 7.301, 20.693], [6.484, 9.054, 22.703], [7.046, 4.066, 17.847], [0.902, 10.8, 20.89], [7.0, 7.021, 17.946], [5.043, 2.051, 21.174], [7.629, 10.801, 22.281], [6.154, 7.303, 20.889], [2.638, 10.829, 14.89], [4.408, 7.179, 14.14], [2.042, 3.705, 14.498], [10.201, 9.201, 14.494], [9.153, 9.198, 10.556], [9.245, 3.744, 15.36], [6.293, 8.715, 15.338], [8.278, 1.193, 13.745], [2.917, 5.332, 14.743], [2.526, 10.88, 16.704], [6.71, 9.09, 8.885], [9.425, 10.448, 13.426], [5.227, 10.843, 17.161], [3.528, 0.68, 13.476], [3.102, 7.201, 15.35], [3.999, 5.543, 13.24], [1.781, 1.999, 15.084], [2.135, 7.028, 16.877]]}, "run_times": ["melt and quench of 2 cells with the learned potential PET-MAD, 64 runs (162 atoms): 2,732 to 5,122 s each on 4 vCPUs (AMD EPYC, Intel Xeon).", "r²SCAN relaxation, 128 runs (162 atoms): 128 to 1,038 s each on 16 vCPUs (AMD EPYC, Intel Xeon).", "HSE06 single point, 4 runs (162 atoms): 562 to 957 s each on 16 vCPUs (AMD EPYC, Intel Xeon)."]}